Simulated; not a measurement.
{"formula": "C7H4O2ClF", "space_group": "P-1", "property": "band gap", "method": {"name": "HSE06, without phonons or spin–orbit coupling, but for the values that name the coupling", "program": "dft", "known_error": "In our tests on crystals of molecules or rare-gas atoms, HSE06's gap was 2 to 4.6 eV narrower than our G₀W₀'s and 3.8 narrower than one measured band gap, though 0.3 above one edge of absorption."}, "notes": ["Coordinates of k are in the reciprocal axes of the conventional cell."], "structure": {"cell": {"a": 3.646, "b": 7.672, "c": 11.869, "alpha": 77.06, "beta": 86.29, "gamma": 77.33}, "sites": [["C", "2i", 0.0058, 0.0685, 0.2301], ["C", "2i", 0.0338, 0.3009, 0.7023], ["C", "2i", 0.1245, 0.7629, 0.1891], ["C", "2i", 0.1402, 0.0027, 0.6633], ["C", "2i", 0.1389, 0.9489, 0.1581], ["C", "2i", 0.1625, 0.1842, 0.6276], ["C", "2i", 0.2793, 0.6454, 0.107], ["H", "2i", 0.0162, 0.2121, 0.2056], ["H", "2i", 0.2821, 0.2335, 0.5439], ["H", "2i", 0.2591, 0, 0.0748], ["H", "2i", 0.4347, 0.3618, 0.0338], ["O", "2i", 0.2453, 0.4859, 0.1188], ["O", "2i", 0.4605, 0.727, 0.018], ["Cl", "2i", 0.0866, 0.5233, 0.6534], ["F", "2i", 0.2707, 0.8909, 0.5907]], "relaxed_in": "r²SCAN+rVV10", "starting_structure": "a measured one from the Crystallography Open Database"}, "values": {"band_gap_eV": 4.3, "gap_type": "indirect", "valence_top_at": "zone-boundary point k = (0, 0.5, 0.5)", "conduction_bottom_at": "zone-boundary point k = (0.5, 0, 0.5)", "least_direct_gap_eV": 4.47, "least_direct_gap_at": "zone-boundary point k = (0, 0.5, 0.5)", "band_gap_with_spin_orbit_eV": 4.3}, "ground_state": {"method": "r²SCAN+rVV10", "program": "dft", "energy_above_hull_meV_per_atom": 231, "band_gap_eV": 3.53, "magnetic_order": "none"}, "notes_on_the_results": {"notes": ["Spin–orbit coupling doesn't change the gap in r²SCAN on this structure, and so is taken not to change HSE06's."]}, "run_times": {"this_property": ["HSE06 single point with band energies (30 atoms, 20 k-points, bands at 6 k-points): 11 s on 16 vCPUs (AMD EPYC).", "r²SCAN single point, 2 runs (30 atoms): 5 s (36 k-points) and 14 s (150 k-points) on 16 vCPUs (AMD EPYC).", "r²SCAN single point with band energies, 3 runs (30 atoms, 36 k-points): from 7 s (bands at 29 k-points) to 12 s (bands at 149 k-points) on 16 vCPUs (AMD EPYC), summing to 26 s.", "r²SCAN+SOC single point with band energies (30 atoms, 36 k-points, with a search for the band edges over many further k-points): 20 s on 16 vCPUs (AMD EPYC).", "Together these used 20 vCPU-minutes.", "Of these, the runs added for a study of the band edges with spin–orbit coupling (methods run: r²SCAN, r²SCAN+SOC) used 17 vCPU-minutes.", "A calculation may also rest on runs that weren't added for it."]}}